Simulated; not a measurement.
{"title": "A matched pair for the selective deposition of Mo: MoO₂Cl₂, with aniline as the inhibitor, on Mo(110) and on ZnO", "precursor": "MoO₂Cl₂ [dichlorodioxomolybdenum]", "inhibitor": "aniline", "co-reactant": "H₂ [hydrogen]", "series": ["Selective deposition: MoO₂Cl₂ [dichlorodioxomolybdenum], after aniline, on two surfaces. The first is bare Mo(110), and the second is each member in turn"], "method": "Plane-wave PAW DFT, on periodic slabs. Learned potentials quenched any glass and proposed the poses and paths, and r²SCAN+rVV10 refined the lowest, so it gives the structures, bond lengths and charges. The other functionals' energies are single points on those structures, with hybrids only where the slab has a gap. A lower pose or path may exist, and only a few sorts of first reaction were searched. On a layer those were up to three sorts at what is left of the surface, and one attack on the inhibitor.", "known_errors": "Such calculations failed our test of whether they predict a measured selectivity. A kinetic rule, which we fixed beforehand, turned their energies into a call of growth on one surface, on the other, or with no selectivity. It was right for 22 of 50 published cases (44%), where always saying “no selectivity” is right for 25. Of the 25 selective cases it got 6 and had 3 backwards, and it called 9 of the other 25 selective. Where all the functionals agreed it was right for 19 of 38. On 24 further cases it got 11, as does that same guess. This tests the slabs, the energies and that rule together, and says nothing of any one energy's accuracy. The simpler comparisons of rates that are given here weren't tested themselves, and neither they nor the methods' agreement should be read as a forecast of whether or where a film grows. Each surface is one small, ideal patch, which is taken to stay as it is. A rate is that of the most reactive site that was found, however scarce, so a face with few such sites can seem as reactive as one with many. Steps, grain boundaries, dirt, later reactions, the precursor's decomposition in the gas and the growth of nuclei are left out, so a ratio of first steps' rates isn't a film's selectivity. This method's transition states missed our check against measurements: r²SCAN+rVV10 put 18 of 19, mostly of small molecules on silicon and metals, lower against the gas than experiments do, and was off by 0.38 eV on average (76% of their mean size, or 3.7 decades in a rate at 250 °C), and rev-vdW-DF2 by 0.30 eV (59%). A second check judged r²SCAN+rVV10's mean errors by pass marks that we fixed beforehand. Its measurements are mostly of small molecules, and its desorptions mostly of weakly bound ones, near 200 K. The 55 free-energy barriers to desorption from metals were 22% off, mostly too high, which passes, but is no better than guessing one value for all (rev-vdW-DF2 was 30% off, mostly too low, and misses). Without Au and Ag r²SCAN+rVV10's error is 32%, which would miss. The 31 on bare oxides and graphite were 18% off, which passes (rev-vdW-DF2 was 29% off, and misses). The 20 prefactors of desorption were 1.5 decades off, mostly too high, which only just passes, but is no better than guessing one value for all. The 16 free-energy barriers to a first reaction on metals were 26% off, mostly too low, which misses (rev-vdW-DF2 was 26% off, mostly too low, and misses). The 14 free-energy barriers to a layer's decomposition on metals were 51% off, mostly too high, which misses, and is no better than guessing one value for all (rev-vdW-DF2 was 50% off, and misses). The worst was four times too high, in a perfect layer that left its fragments no free site, and 3 more layers gave no value. The 10 chances that a precursor reacts at a collision were 4.2 decades off, too high in 8, which misses, and is no better than guessing one value for all (rev-vdW-DF2 was 4.0 decades off, too high in 8, and misses). About half of those references are our estimates from the dose that saturates a face, whereas the calculation is for its best site. The 12 chances that H₂ or CH₄ reacts at a collision with a metal were 1.6 decades off, too high in 12, which passes (rev-vdW-DF2 was 1.0 decades off, too high in 10, and passes). The 43 full layers' densities were 27% off, which misses. On metals the outcome was right for 42 of 43 molecules that react on heating, and 18 of 27 that leave whole, which misses. Another 5 of its slowest cases hadn't ended. No rate was checked for a precursor of Mo, Ru or Hf, on a native oxide, or for any precursor on a layer.", "definitions": "Energies are electronic ones, in eV, with no zero-point term. A binding energy, a top and a reaction energy count from the surface and the molecule apart, and are negative where they lie lower. A reaction's top is its highest saddle, or what stands in for one, and its products may lie higher still. Its barrier is that top above the whole molecule's bound state, as it's given. No barrier was searched between that state and the gas or a path's start, so the desorption barrier is taken as the binding's size. A reaction's values are those of the site where its path was followed, and its product may lie lower at another. A table of the fastest reaction's rates takes each method's own fastest at each temperature. But on a layer each reaction's way in from the gas was followed too, and gives the top where it's the harder step. A layer's loss counts from the intact layer, with any co-reactant apart. It's that of one of the better-held molecules, so a weaker one may go sooner, and the last ones later. A method that has no value for it is given r²SCAN+rVV10's in the fates. Those and the uptakes are a freshly dosed layer's, before any co-reactant. A star marks what is bound to the surface, and ·H a molecule or ligand that has taken up a hydrogen.", "rates": {"about": "Rates are by transition-state theory, from each named method's energies on r²SCAN+rVV10's structures, with a value for each temperature. The spread is the range of the methods' logarithms. rev-vdW-DF2 and optB88-vdW are close kin, so their agreement shows little. Gases are ideal, with their translation, rigid rotation, symmetry number and spin. Calculated vibrations are r²SCAN+rVV10's harmonic ones, of the whole molecule and of the surface's light atoms that it engages. A small imaginary one counts as real, and any under 50 cm⁻¹ is raised to that. Vibrations from the clean face are r²SCAN+rVV10's harmonic ones for the same sort of state without the inhibitor, so they leave out any entropy that crowding takes. Estimated vibrations come from a rule of ours, which turns a gas's rigid motions into soft vibrations and is fitted to calculated ones, so their prefactors are only typical ones. On 919 calculated states, most of them outside that fit, it misses the free energy's thermal part by 12% on average (about 13-fold in a rate at 280 °C), and by far more with bulky ligands, so it's shifted to match a like calculated state where there is one. Every site is taken to cover 0.2 nm², to match the calculated one, to ignore its neighbours and to trap each molecule that strikes it while it's empty. Desorption follows from that by detailed balance. “At once” marks a constant over kT/h, about 10¹³ s⁻¹, where this theory fails and no spread is given. A reaction's rate is how fast an unreacted site is converted for good, if that were its only reaction. A product can fall back until its by-product leaves, or until a further step uses it up, which is assumed to take a second. Only the time that a site spends unreacted is counted, so a rate can exceed that step's. A reaction with no barrier, whose product lies below the bound molecule, is taken straight from the gas, with no wait as that molecule, so its rate is an upper limit. A layer's group that leaves as a molecule counts as lost only once it's in the gas. An H atom that splits off an arriving molecule on a metal is assumed not to return. The rate includes the wait for a molecule, so it can't exceed the collisions, and methods that all reach that limit may still differ on the barrier. Tunnelling, other conformers and a weakly bound molecule's free gliding are left out, so the spread isn't the whole error. These are single steps on an ideal face, and not rates of growth.", "celsius": [250, 400, 550], "pressures_Pa": {"precursor": 10, "inhibitor": 100, "co-reactant": 100}}, "surfaces": {"Mo(110)": {"is": "bare Mo(110)", "work_function_eV": {"r²SCAN+rVV10": 4.74}}, "ZnO": {"is": "hydroxylated wurtzite ZnO(0001), with 5.6 bridging OH per nm²", "note": "The slab is undoped, so the field of the crystal's spontaneous polarisation isn't screened by carriers.", "slab's_band_edges_from_the_vacuum_eV": {"r²SCAN+rVV10": {"highest_filled": -4.23, "lowest_empty": -2.67}, "HSE06-D3(BJ)": {"highest_filled": -4.99, "lowest_empty": -2.13}}}}, "precursor_on_the_clean_surfaces": {"Mo(110)": {"doubts": ["Some of these results are doubtful; see the notes after them."], "whole_molecule": {"held_by": "4 bonds between its Mo and the face's Mo, 4 bonds between its O and the face's Mo and 5 bonds between its Cl and the face's Mo", "shortest_distances_Å": {"its Mo to the face's Mo": 2.39, "its O to the face's Mo": 1.91, "its Cl to the face's Mo": 2.51}, "its_most_stretched_bond": "Mo–Cl, by 27%", "bader_charge_of_the_bound_molecule_e": -2.42, "binding_energy_eV": {"r²SCAN+rVV10": -5.06, "rev-vdW-DF2": -4.54, "optB88-vdW": -4.52, "spread": "0.54 eV (11%)"}, "vibrations": "calculated", "desorption": {"log10_prefactor_per_second_at_400_C": 17.6, "log10_rate_constant_per_second": {"r²SCAN+rVV10": [-30.1, -19.5, -12.7], "rev-vdW-DF2": [-25.1, -15.5, -9.5], "optB88-vdW": [-24.9, -15.4, -9.4], "spread": [5.2, 4.1, 3.3]}}}, "fastest_reaction_by_r²SCAN+rVV10_at_400_C": {"equation": "MoO₂Cl₂ → MoO₂Cl* + Cl*", "doubts": ["Some of these results are doubtful; see the notes after them."], "sort": "scission of its Mo–Cl bond", "bader_charge_of_the_gas's_atoms_at_its_end_e": -2.71, "vibrations": "calculated", "notes_on_the_results": {"doubts": ["No barrier was found on the path to its product, so its rate is an upper limit.", "Its reaction energy is that of a lower form of the product, to which no way was calculated."]}}, "other_reactions": [{"equation": "MoO₂Cl₂ → MoOCl* + O* + Cl*, in which further bonds part too", "doubts": ["Some of these results are doubtful; see the notes after them."], "notes_on_the_results": {"doubts": ["Another proposed path, which might be lower, came to nothing in DFT.", "One of its bonds parts where no saddle was located, so its saddle is that of another stage.", "Bonds other than its own changed too, and the energies include that."]}}], "notes_on_the_results": {"doubts": ["The bound molecule has a bond far longer than in the gas (Mo–Cl, by 27%), so it's only loosely called whole.", "The single point of the bound molecule has a force of 0.18 eV/Å, where the run that made its structure had 0.02. That run had no spin, and the single point has moments."]}}, "ZnO": {"doubts": ["Some of these results are doubtful; see the notes after them."], "whole_molecule": {"held_by": "1 bond between its Mo and the face's O, 1 bond between its Cl and the face's Zn and 1 bond between its O and the face's Zn", "shortest_distances_Å": {"its Mo to the face's O": 1.79, "its Cl to the face's Zn": 2.34, "its O to the face's Zn": 2.0}, "its_most_stretched_bond": "Mo–Cl, by 18%", "bader_charge_of_the_bound_molecule_e": -0.46, "binding_energy_eV": {"r²SCAN+rVV10": -3.62, "rev-vdW-DF2": -3.16, "optB88-vdW": -3.34, "HSE06-D3(BJ)": -3.88, "ωB97M-V": -3.55, "spread": "0.72 eV (20%)"}, "vibrations": "calculated", "desorption": {"log10_prefactor_per_second_at_400_C": 18.0, "log10_rate_constant_per_second": {"r²SCAN+rVV10": [-15.4, -8.0, -3.2], "rev-vdW-DF2": [-11.0, -4.5, -0.4], "optB88-vdW": [-12.7, -5.8, -1.5], "HSE06-D3(BJ)": [-17.9, -9.9, -4.8], "ωB97M-V": [-14.8, -7.5, -2.8], "spread": [6.9, 5.4, 4.4]}}}, "fastest_reaction_by_r²SCAN+rVV10_at_400_C": {"equation": "MoO₂Cl₂ → MoO₂Cl* + Cl*", "doubts": ["Some of these results are doubtful; see the notes after them."], "sort": "scission of its Mo–Cl bond", "lengths_at_its_top_Å": {"Mo–Cl, parting": 3.15, "Mo–O, forming": 1.77, "Cl–Zn, forming": 3.3}, "bader_charge_of_the_gas's_atoms_at_its_end_e": -0.48, "vibrations": "calculated", "log10_prefactor_per_second_at_400_C": 12.7, "notes_on_the_results": {"doubts": ["By r²SCAN+rVV10 at 400 °C its product mostly falls back, so its rate rests on the assumed further step, and would be higher if that is quicker.", "Another proposed path, which might be lower, came to nothing in DFT."]}}, "notes_on_the_results": {"doubts": ["The face has rearranged under the bound molecule, in that 5 of its Zn–O and 1 of its O–H bonds parted. The binding includes that, and no barrier to it was searched for."]}}}, "inhibitor_on_the_clean_surfaces": {"Mo(110)": {"whole_molecule": {"held_by": "10 bonds between its C and the face's Mo and 1 bond between its N and the face's Mo", "shortest_distances_Å": {"its C to the face's Mo": 2.2, "its N to the face's Mo": 2.3}, "its_most_stretched_bond": "C–C, by 5%", "bader_charge_of_the_bound_molecule_e": -0.97, "binding_energy_eV": {"r²SCAN+rVV10": -3.47, "rev-vdW-DF2": -3.16, "optB88-vdW": -2.94, "spread": "0.53 eV (15%)"}, "vibrations": "calculated", "desorption": {"log10_prefactor_per_second_at_400_C": 18.8, "log10_rate_constant_per_second": {"r²SCAN+rVV10": [-14.3, -6.9, -2.2], "rev-vdW-DF2": [-11.3, -4.6, -0.3], "optB88-vdW": [-9.2, -2.9, 1.0], "spread": [5.1, 4.0, 3.2]}}}, "fastest_reaction_by_r²SCAN+rVV10_at_400_C": {"equation": "aniline → NHPh* + H*, by N–H scission", "doubts": ["Some of these results are doubtful; see the notes after them."], "sort": "scission of its N–H bond", "lengths_at_its_top_Å": {"N–H, parting": 1.4}, "bader_charge_of_the_gas's_atoms_at_its_end_e": -1.69, "reaction_energy_eV": {"r²SCAN+rVV10": -3.72, "rev-vdW-DF2": -3.34, "optB88-vdW": -3.16, "spread": "0.56 eV (15%)"}, "vibrations": "calculated", "log10_prefactor_per_second_at_400_C": 13.5, "notes_on_the_results": {"doubts": ["By r²SCAN+rVV10 at 400 °C its H could return within a second, so its rate holds only if that H is carried off.", "Its reaction energy is that of a lower form of the product, to which no way was calculated."]}}, "other_reactions": [{"equation": "aniline → C₆H₆N* + H*, by C–H scission", "r²SCAN+rVV10": {"reaction_energy_eV": -3.48}}]}, "ZnO": {"doubts": ["Some of these results are doubtful; see the notes after them."], "whole_molecule": {"held_by": "1 bond between its N and the face's Zn and 2 hydrogen bonds between its H and the face's O", "shortest_distances_Å": {"its N to the face's Zn": 2.18, "its H to the face's O": 1.92}, "bader_charge_of_the_bound_molecule_e": 0.06, "binding_energy_eV": {"r²SCAN+rVV10": -1.69, "rev-vdW-DF2": -1.34, "optB88-vdW": -1.56, "ωB97M-V": -1.66}, "vibrations": "calculated", "desorption": {"log10_prefactor_per_second_at_400_C": 18.2, "log10_rate_constant_per_second": {"r²SCAN+rVV10": [3.2, 6.5, 8.6], "rev-vdW-DF2": [6.5, 9.1, 10.8], "optB88-vdW": [4.4, 7.5, 9.4], "HSE06-D3(BJ)": [3.0, 6.4, 8.6], "ωB97M-V": [3.4, 6.7, 8.8], "spread": [3.5, 2.7, 2.2]}}}, "fastest_reaction_by_r²SCAN+rVV10_at_400_C": {"equation": "OH* + aniline → NHPh* + H₂O", "sort": "condensation of its N–H with the face's O–H group", "reaction_energy_with_the_by_product_in_the_gas_eV": {"r²SCAN+rVV10": -0.31, "rev-vdW-DF2": -0.08, "optB88-vdW": -0.21, "HSE06-D3(BJ)": -0.42, "ωB97M-V": -0.29, "spread": "0.34 eV (110%)"}, "desorption_barrier_of_the_by_product_eV": {"r²SCAN+rVV10": 1.03, "rev-vdW-DF2": 0.91, "optB88-vdW": 0.96, "HSE06-D3(BJ)": 0.95, "ωB97M-V": 0.94, "spread": "0.12 eV (12%)"}, "vibrations": "calculated", "notes_on_the_results": {"doubts": ["Its energy rises all the way to its products, with no transition state."]}}, "other_reactions": [{"equation": "aniline → NHPh* + H*, by N–H scission", "r²SCAN+rVV10": {"reaction_energy_eV": -1.34}, "notes_on_the_results": {"doubts": ["At 400 °C its product mostly falls back."]}}], "notes_on_the_results": {"doubts": ["The face has rearranged under the bound molecule, in that 4 of its Zn–O bonds parted. The binding includes that, and no barrier to it was searched for."]}}}, "inhibitor_layers": {"Mo(110)": {"form": "a layer of C₆H₆N from aniline, held by N–Mo and C–Mo bonds (aniline → C₆H₆N* + ½ H₂)", "molecules_in_the_cell": 4, "molecules_per_nm2": 2.6, "height_Å": 2.8, "bonds_to_the_face": {"N–Mo": {"for_each_molecule": 2.2, "mean_Å": 2.29}, "C–Mo": {"for_each_molecule": 9.5, "mean_Å": 2.43}}, "share_of_the_face_hidden_from_above": 0.93, "widest_opening_from_above_Å": 1.1, "widest_opening_with_one_missing_Å": 4.7, "loss_by_H₂": {"equation": "C₆H₆N* + H₂ → aniline + H*", "doubts": ["Some of these results are doubtful; see the notes after them."], "note": "In r²SCAN+rVV10 its top is crossed far faster than this, and the rate is set by the escape of what leaves.", "reaction_energy_with_the_by_product_adsorbed_eV": {"r²SCAN+rVV10": -0.27, "rev-vdW-DF2": -0.11, "optB88-vdW": -0.04, "spread": "0.23 eV (85%)"}, "reaction_energy_with_the_by_product_in_the_gas_eV": {"r²SCAN+rVV10": 2.42, "rev-vdW-DF2": 2.2, "optB88-vdW": 2.02, "spread": "0.40 eV (17%)"}, "the_same_with_the_product_settled_to_a_lower_form_which_the_rates_do_not_use_eV": {"r²SCAN+rVV10": 2.03, "rev-vdW-DF2": 1.83, "optB88-vdW": 1.66, "spread": "0.37 eV (18%)"}, "vibrations": "calculated", "notes_on_the_results": {"doubts": ["A stretch of its way has no located saddle, and a higher one may lie there.", "One of its bonds parts where no saddle was located, so its saddle is that of another stage.", "The layer is crowded, in that its weakest molecule gains 0.5 eV less than a lone one in r²SCAN+rVV10. Any one molecule's loss can relieve that, so a fast loss may only thin the layer."]}}}, "ZnO": {"form": "a layer of C₆H₆N from aniline, held by N–Zn bonds, in place of some of the face's OH (aniline + OH* → C₆H₆N* + H₂O)", "molecules_in_the_cell": 7, "molecules_per_nm2": 4.9, "height_Å": 5.0, "bonds_to_the_face": {"N–Zn": {"mean_Å": 2.07}}, "share_of_the_face_hidden_from_above": 0.99, "widest_opening_from_above_Å": 0.8, "widest_opening_with_one_missing_Å": 2.6, "face's_protons_left_in_the_cell": {"O–H": 1}, "loss_by_heat": {"equation": "C₆H₆N* + H* → aniline", "doubts": ["The step C₆H₆N* + H* → aniline uses up a cell's 1 remaining acidic H, so by itself it can take at most 1 of its 7 molecules, and only thins the layer.", "Some of these results are doubtful; see the notes after them."], "reaction_energy_with_the_by_product_in_the_gas_eV": {"r²SCAN+rVV10": 1.51, "rev-vdW-DF2": 1.18, "optB88-vdW": 1.45, "HSE06-D3(BJ)": 1.57, "spread": "0.39 eV (26%)"}, "vibrations": "calculated", "log10_rate_per_molecule_per_second": {"r²SCAN+rVV10": [2.0, 4.5, 6.1], "rev-vdW-DF2": [4.0, 6.1, 7.4], "optB88-vdW": [3.6, 5.8, 7.2], "HSE06-D3(BJ)": [1.9, 4.5, 6.1], "spread": [2.1, 1.6, 1.3]}, "notes_on_the_results": {"doubts": ["A stretch of its way has no located saddle, and a higher one may lie there.", "The layer is crowded, in that its weakest molecule gains 0.6 eV less than a lone one in r²SCAN+rVV10. Any one molecule's loss can relieve that, so a fast loss may only thin the layer."]}}, "notes_on_the_results": {"doubts": ["At 200 °C, with the inhibitor at 100 Pa and what it gives off at 0.1 Pa, this layer's free energy is up to 0.9 eV a cell above that of a layer of 4 molecules, by r²SCAN+rVV10 and a lone molecule's thermal terms. So it would fill only with more of the inhibitor, or less of that gas."]}}}, "precursor_on_a_full_layer": {"Mo(110)": {"cell": "1.54 nm², with 140 atoms in the slab and its layer, 2×2 k-points and a cutoff of 540 eV", "doubts": ["Some of these results are doubtful; see the notes after them."], "whole_molecule": {"held_by": "the charge that it has traded with the surface, with hydrogen bonding of its O to an inhibitor's H", "shortest_distances_Å": {"its O to an inhibitor's H": 1.97}, "height_of_its_Mo_above_the_undisturbed_layer's_highest_heavy_atom_Å": 2.9, "bader_charge_of_the_bound_molecule_e": -0.64, "binding_energy_eV": {"r²SCAN+rVV10": -1.15, "rev-vdW-DF2": -0.97, "optB88-vdW": -1.16, "spread": "0.19 eV (17%)"}, "vibrations": "estimated", "desorption": {"log10_prefactor_per_second_at_400_C": 16.4, "log10_rate_constant_per_second": {"r²SCAN+rVV10": [6.7, 8.9, 10.3], "rev-vdW-DF2": [8.4, 10.2, 11.3], "optB88-vdW": [6.6, 8.8, 10.2], "spread": [1.8, 1.4, 1.1]}}}, "fastest_reaction_by_r²SCAN+rVV10_at_400_C": {"equation": "[C₆H₅N]H* + MoO₂Cl₂ → [C₆H₅N]MoO₂Cl* + HCl, where the inhibitor's group is in square brackets", "sort": "an attack at the inhibitor's own N–H", "lengths_at_its_top_Å": {"N–H, parting": 1.59, "H–Cl, forming": 1.43, "Mo–N, forming": 1.98}, "reaction_energy_with_the_by_product_in_the_gas_eV": {"r²SCAN+rVV10": 0.08, "rev-vdW-DF2": 0.19, "optB88-vdW": 0.11, "spread": "0.11 eV"}, "desorption_barrier_of_the_by_product_eV": {"r²SCAN+rVV10": 0.6, "rev-vdW-DF2": 0.52, "optB88-vdW": 0.55, "spread": "0.08 eV (13%)"}, "vibrations": "estimated", "log10_prefactor_per_second_at_400_C": 11.5}, "other_reactions": [{"equation": "MoO₂Cl₂ → MoOCl₂* + O*", "doubts": ["Some of these results are doubtful; see the notes after them."], "r²SCAN+rVV10": {"reaction_energy_eV": -1.22}, "notes_on_the_results": {"doubts": ["At 400 °C its product mostly falls back.", "The search moved inhibitors by up to 1.8 Å across the face, and the energies include that. No barrier to those moves was calculated, so the layer may block more than this shows."]}}], "notes_on_the_results": {"doubts": ["The bound precursor is partly or wholly an ion, with no bond to the face or the layer. Such ions repel, so this binding holds only for about one to a cell, and doesn't show that they would fill the sites. No hybrid checked that transfer of charge, which semilocal functionals tend to overstate."]}}, "ZnO": {"note": "These take the layer as given, though r²SCAN+rVV10 doesn't show it to stay at 250 or 400 or 550 °C.", "cell": "1.44 nm², with 229 atoms in the slab and its layer, 1×1 k-points and a cutoff of 540 eV", "whole_molecule": {"held_by": "no bond or hydrogen bond, going by distances", "shortest_distances_Å": {"its Mo to an inhibitor's H": 3.03}, "height_of_its_Mo_above_the_undisturbed_layer's_highest_heavy_atom_Å": 2.4, "bader_charge_of_the_bound_molecule_e": -0.04, "binding_energy_eV": {"r²SCAN+rVV10": -0.38, "rev-vdW-DF2": -0.3, "optB88-vdW": -0.45, "HSE06-D3(BJ)": -0.44, "spread": "0.15 eV (39%)"}, "vibrations": "estimated", "desorption": {"log10_rate_constant_per_second": {"r²SCAN+rVV10": ["at once", "at once", "at once"], "rev-vdW-DF2": ["at once", "at once", "at once"], "optB88-vdW": ["at once", "at once", "at once"], "HSE06-D3(BJ)": ["at once", "at once", "at once"]}}}}}, "precursor_on_a_layer_with_one_molecule_missing": {"Mo(110)": {"cell": "1.54 nm², with 127 atoms in the slab and its layer, 2×2 k-points and a cutoff of 540 eV", "not_searched": ["No further reaction was searched, since in the learned potential the precursor reacts freely with the face itself."], "whole_molecule": {"held_by": "bonding of its Mo to the face's Mo, bonding of its O to the face's Mo and bonding of its Cl to the face's Mo", "shortest_distances_Å": {"its Mo to the face's Mo": 2.38, "its O to the face's Mo": 2.07}, "height_of_its_Mo_above_the_undisturbed_layer's_highest_heavy_atom_Å": -0.3, "bader_charge_of_the_bound_molecule_e": -2.29, "binding_energy_eV": {"r²SCAN+rVV10": -5.66, "rev-vdW-DF2": -5.1, "optB88-vdW": -5.16, "spread": "0.56 eV (10%)"}, "vibrations": "estimated", "desorption": {"log10_prefactor_per_second_at_400_C": 18.2, "log10_rate_constant_per_second": {"r²SCAN+rVV10": [-35.3, -23.4, -15.8], "rev-vdW-DF2": [-29.9, -19.2, -12.4], "optB88-vdW": [-30.5, -19.6, -12.8], "spread": [5.4, 4.2, 3.4]}}}, "fastest_reaction_by_r²SCAN+rVV10_at_400_C": {"equation": "MoO₂Cl₂ → MoO₂Cl* + Cl*", "doubts": ["Some of these results are doubtful; see the notes after them."], "sort": "scission of its Mo–Cl bond", "lengths_at_its_top_Å": {"Mo–Cl, parting": 2.71}, "vibrations": "from the clean face and estimated", "log10_prefactor_per_second_at_400_C": 13.2, "notes_on_the_results": {"doubts": ["By r²SCAN+rVV10 at 400 °C its product mostly falls back, so its rate rests on the assumed further step, and would be higher if that is quicker, as when its parts move apart on the metal or one of them desorbs."]}}}, "ZnO": {"note": "These take the layer as given, though r²SCAN+rVV10 doesn't show it to stay at 250 or 400 or 550 °C.", "cell": "1.44 nm², with 218 atoms in the slab and its layer, 1×1 k-points and a cutoff of 540 eV", "doubts": ["Some of these results are doubtful; see the notes after them."], "whole_molecule": {"held_by": "bonding of its Mo to the face's O, bonding of its Cl to the face's Zn, bonding of its O to the face's Zn and hydrogen bonding of its Cl to an inhibitor's H", "shortest_distances_Å": {"its O to the face's Zn": 2.16, "its Cl to the face's Zn": 2.46, "its Mo to the face's O": 1.95}, "height_of_its_Mo_above_the_undisturbed_layer's_highest_heavy_atom_Å": -2.4, "bader_charge_of_the_bound_molecule_e": -0.29, "binding_energy_eV": {"r²SCAN+rVV10": -1.13, "rev-vdW-DF2": -0.73, "optB88-vdW": -1.0, "HSE06-D3(BJ)": -1.25, "spread": "0.52 eV (46%)"}, "vibrations": "estimated", "desorption": {"log10_prefactor_per_second_at_400_C": 18.6, "log10_rate_constant_per_second": {"r²SCAN+rVV10": [8.5, 10.8, 12.2], "rev-vdW-DF2": [12.3, "at once", "at once"], "optB88-vdW": [9.8, 11.8, 13.0], "HSE06-D3(BJ)": [7.3, 9.9, 11.5], "spread": [5.0, null, null]}}}, "fastest_reaction_by_r²SCAN+rVV10_at_400_C": {"equation": "[C₆H₆N]* + MoO₂Cl₂ → Cl* + [C₆H₆N]MoO₂Cl, where the inhibitor's group is in square brackets", "doubts": ["Some of these results are doubtful; see the notes after them."], "sort": "an attack at the N that anchors the inhibitor, with a ligand going to the face's Zn", "lengths_at_its_top_Å": {"Mo–Cl, parting": 2.88, "Mo–N, forming": 2.83, "Cl–Zn, forming": 2.42}, "reaction_energy_with_the_by_product_in_the_gas_eV": {"r²SCAN+rVV10": -0.6, "rev-vdW-DF2": -0.63, "optB88-vdW": -0.48, "HSE06-D3(BJ)": -0.65, "spread": "0.17 eV (28%)"}, "vibrations": "calculated and estimated", "log10_prefactor_per_second_at_400_C": 13.2, "notes_on_the_results": {"doubts": ["Its saddle wasn't followed down to the reactants and the products.", "The surface without what leaves was built afresh from the undisturbed layer, which gave a lower form than the search's own. No path to that form was searched.", "In that form its ligand is on a like atom near the one that its path reached.", "The search took the layer to a lower form. Relaxed alone in r²SCAN+rVV10, it lies 0.16 eV lower for the reaction's top, and that energy counts from it. No barrier to the layer's change was calculated.", "Other bonds changed too, or an inhibitor was pushed up, and the energies include that."]}}, "other_reactions": [{"doubts": ["Some of these results are doubtful; see the notes after them."], "notes_on_the_results": {"doubts": ["Its top is a constrained structure, and no saddle.", "At 400 °C its product mostly falls back.", "No top was located before its product, and none is given. A constrained structure beyond that product stands in for one in its rates, which would be about the same without it.", "Its own way in had a hump, which isn't counted, since in the learned potential another pose gets to the face more easily. No path between the two was searched.", "Other bonds changed too, or an inhibitor was pushed up, and the energies include that."]}}], "notes_on_the_results": {"doubts": ["The search took the layer to a lower form. Relaxed alone in r²SCAN+rVV10, it lies 0.16 eV lower for the bound precursor, and that energy counts from it. No barrier to the layer's change was calculated.", "Other bonds changed too, or an inhibitor was pushed up, and the energies include that."]}}}, "comparison": {"about": "These are calculated steps on ideal slabs, and no forecast of whether or where a film grows, even where the methods agree. A rule that we built on such steps called 22 of 50 published cases of selective deposition rightly (44%), where always saying “no selectivity” gets 25. What follows comes from the same states as the rates above. The precursor's uptake is how often an empty site gains it for at least a second. Where the bound molecule stays that long, every collision is assumed to count, less any that a calculated saddle before that state turns back. Otherwise it's the collisions times the chance of its likeliest reaction that leaves its central atom there. It has a range where a product can fall back or carry that atom off, or where the whole molecule, if it ignored its neighbours, would fill most sites but leaves within a second, as the further step that uses that state up takes a second or no time. Where r²SCAN+rVV10 has a by-product leave within that second, its calculated exit is the further step, and gives no range. By our own criterion the inhibitor stays where a lone molecule takes the layer's form within 100 s at 100 Pa, and then can't return to the gas within a second. A form that loses an H to a metal, or an acidic one to a bare metallic nitride's N or a metal's adsorbed O (whose hop to the metal is assumed), stays instead unless it's over 0.2 eV uphill in free energy, with that H adsorbed or gone as H₂ at 0.1 Pa, and always where we lack the H's energy. The layer is then taken to be complete, unless heat removes one of its molecules, or takes one over the top of a scission on a metal (other than a β hydrogen's), within a second, which may only thin it, and the precursor then has no rate. Nor has it where a form that wouldn't last crosses such a top, or loses one of two fragments other than H, sooner than it returns to the gas. Otherwise, where no form stays the surface is taken to be clean, though a few molecules may still break there, and where only another form does, whose layer wasn't calculated, the precursor has no rate. A layer is full by our own cut-off on what a further molecule gains, and a missing molecule's site is as it was before the inhibitor came. Further bonds, cross-links and reactions of a molecule's leftover ligands are left out, and only a few sorts of loss were searched. A form that has given off a by-product is assumed not to return, though on a hydroxylated oxide it might, by taking a neighbouring OH's proton.", "the_inhibitor's_fate": {"Mo(110)": {"note": "These leave out its decomposition, which has no calculated rate.", "r²SCAN+rVV10": ["stays unless it decomposes", "stays unless it decomposes", "stays unless it decomposes"], "rev-vdW-DF2": ["stays unless it decomposes", "stays unless it decomposes", "stays unless it decomposes"], "optB88-vdW": ["stays unless it decomposes", "stays unless it decomposes", "stays unless it decomposes"]}, "ZnO": {"r²SCAN+rVV10": ["is thinned by heat", "is thinned by heat", "is thinned by heat"], "rev-vdW-DF2": ["is thinned by heat", "is thinned by heat", "is thinned by heat"], "optB88-vdW": ["is thinned by heat", "is thinned by heat", "is thinned by heat"], "HSE06-D3(BJ)": ["is thinned by heat", "is thinned by heat", "is thinned by heat"], "ωB97M-V": ["is thinned by heat", "is thinned by heat", "is thinned by heat"]}}, "log10_of_the_precursor's_uptake_on_Mo(110)_over_that_on_ZnO": {"without the inhibitor": {"r²SCAN+rVV10": [0.0, 0.0, 0.0], "rev-vdW-DF2": [0.0, 0.0, 0.0], "optB88-vdW": [0.0, 0.0, 0.0], "spread": [0.0, 0.0, 0.0]}}, "at_400_C": {"the inhibitor": "By r²SCAN+rVV10, on Mo(110) the inhibitor stays unless it decomposes, and on ZnO it is thinned by heat. On Mo(110) no rate is given for the layer's loss by heat. On ZnO heat removes a better-held molecule of the layer in very roughly 10^-5 s (C₆H₆N* + H* → aniline, +1.5 eV), but that uses up the acidic H, and so only thins it. What that leaves can differ from the calculated gap. The film's own surface is like Mo(110), so in this model further doses of the inhibitor would fare on the film as they do there.", "without the inhibitor": "By r²SCAN+rVV10, on Mo(110) the precursor binds by 5.1 eV and stays, and is assumed to be taken up at every collision, which is an upper limit, as any barrier on its way in is left out. On Mo(110) its bound state already has a bond far longer than in the gas, and so is partly reacted. On ZnO the precursor binds by 3.6 eV and stays, and is assumed to be taken up at every collision, which is an upper limit, as any barrier on its way in is left out. On ZnO the face has to rearrange to reach its bound state. Its calculated uptake is within tenfold on the two by all 3 methods. It's over 1 s⁻¹ on both by all 3 methods."}}}